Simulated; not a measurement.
{"formula": "Cr2Fe3Al3", "space_group": "Immm", "property": "Bader charges", "method": {"name": "r²SCAN, with Bader's analysis of the density", "program": "our DFT code", "known_error": "In our tests on over 100 crystals, our DFT code's and VASP's mean charges of an element differed by 0.01 e in the median, and by about 0.3 e at most, in perchlorates, where our DFT code's match a calculation with all the electrons."}, "notes": ["Sites are numbered by element in the order of the structure's list, and are given only where an element's atoms differ by 0.05 e or more.", "A Bader charge is not an oxidation state: in a salt it's usually smaller, and in an alloy it also counts how the atoms share the space.", "Our own script averages the atoms' charges, and gives any maximum of the density on a bond between two like atoms of a non-metal or metalloid to those atoms.", "Electrons between the atoms, as in an electride, count as an atom's unless the density has a maximum there.", "The remaining notes are on the crystal's structure and ground state.", "r²SCAN puts the magnetic metals Cr, Fe and Co too low in energy beside many of their compounds, so one that has been made can seem unstable, most of all where that element is among its competing phases.", "r²SCAN can give a metal moments that are too large, or that the real one lacks, and can choose the wrong order."], "structure": {"cell": {"a": 2.882, "b": 4.065, "c": 16.775}, "sites": [["Cr", "4i", 0, 0, 0.2544], ["Fe", "2a", 0, 0, 0], ["Fe", "4j", 0.5, 0, 0.373], ["Al", "2c", 0.5, 0.5, 0], ["Al", "4j", 0.5, 0, 0.1217]], "relaxed_in": "r²SCAN", "starting_structure": "a calculated one from the Alexandria database"}, "values": {"mean_charges_e": {"Cr": 0.06, "Fe": -1.59, "Al": 1.55}, "charges_of_unlike_sites_e": {"Fe1": -1.8, "Fe2": -1.49}, "mean_basin_volumes_Å3": {"Cr": 12.5, "Fe": 17.5, "Al": 7.0}}, "ground_state": {"method": "r²SCAN", "program": "our DFT code", "energy_above_hull_meV_per_atom": 142, "magnetic_order": "antiferromagnetic"}, "run_times": {"this_property": ["Our DFT code, r²SCAN single point with Bader charges (16 atoms, 480 k-points, spin-polarised): 98 s on 16 vCPUs (AMD EPYC)."]}}